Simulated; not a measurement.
{"material": "amorphous Ta₀.₈Zr₀.₂O₂.₄ on GaN", "family": "amorphous insulators on GaN and silicon carbide", "design": {"channel": "GaN", "host": "Ta", "guest": "Zr", "share": 0.2, "nitrogen": 0}, "what": "one cell of amorphous Ta₀.₈Zr₀.₂O₂.₄", "formula": "Ta24Zr6O72", "method": "Quenched from the melt with the learned potential PET-MAD, which also gave the vibrations, and relaxed with its cell in r²SCAN (our DFT code). The gap with vibrations is from one snapshot, so its difference from the gap at rest is noisy. A gap is at Γ. It passes over one filled level for every 20 anions, and up to as many empty ones that are spread over fewer than ten atoms. The optical permittivity is from r²SCAN in VASP.", "check_against_measurements": {"summary": "Barriers for holes were compared with 18 photoemission values from three groups, mostly of simple oxides on GaN. A change of insulator within one group's values was 0.63 eV off, against 1.03 eV for predicting no change, but among the metal oxides alone it was hardly better than predicting no change. Barriers for electrons failed the same check (1.6 eV off, no better than no change), and oxynitrides, the interface's own dipole and the other properties are unchecked.", "properties": {"barrier for holes": {"bar": "missed, with an error in a change of 0.63 eV, where 0.5 was allowed and predicting no change gives 1.03", "least_change_taken_as_resolved": "0.65 eV"}}, "failed": {"barrier for electrons": "an error in a change of 1.63 eV, against a bar of 0.50 and 1.60 for predicting no change"}}, "known_limit": "Against 12 measured cases on GaN and SiC, ten of this method's conduction edges were within about 0.8 eV, as often high as low. MgO's was about 3 eV too low, and that of an oxide of Al and Ti 1.5 eV too high. So a change in the barrier for electrons between insulators was no better than predicting none.", "caveats": ["By our own rule, a cell is partly crystallised if its cations' strongest Bragg peak is over half a perfect crystal's. Glassy ones have 0.15 to 0.4 of it, and some lie between.", "The hybrid's gaps of these glasses can miss those of real films by about 2 eV either way. Silica's is 9.9 eV against a measured 8.9 (Afanas'ev and Stesmans, 2000), and MgO's barriers on GaN are 2.3 eV for holes and 0.1 for electrons, against a measured 1.2 and 2.8 (Supardan and colleagues, 2019)."], "quench_ps": 13.8, "partly_crystallised": false, "density_g_cm3": 6.18, "optical_permittivity_zz": 3.776, "gap_ev": {"r2scan": 4.095, "hse06": 5.153, "dielectric_dependent_pbe0": 6.058, "dielectric_dependent_pbe0_with_vibrations": 5.746}, "cations": {"Ta": {"anions_around": 5.542, "median_bond_angstrom": 1.95}, "Zr": {"anions_around": 6.0, "median_bond_angstrom": 2.083}}, "largest_force_left_ev_angstrom": 0.036, "structure_from_learned_potential": {"lattice_angstrom": [[11.713, 0.0, 0.0], [0.0, 11.713, 0.0], [0.0, 0.0, 11.713]], "sites_fractional": [["Ta", 0.8949, 0.1183, 0.0968], ["Ta", 0.3524, 0.3882, 0.4399], ["O", 0.4769, 0.5136, 0.7684], ["O", 0.9563, 0.5078, 0.0622], ["Zr", 0.4834, 0.8818, 0.9498], ["O", 0.3768, 0.7243, 0.7096], ["O", 0.8139, 0.7436, 0.476], ["Ta", 0.7716, 0.9143, 0.796], ["O", 0.7582, 0.4679, 0.616], ["O", 0.68, 0.4471, 0.3699], ["Ta", 0.2519, 0.7501, 0.1079], ["O", 0.6693, 0.2072, 0.2813], ["O", 0.8861, 0.1884, 0.948], ["O", 0.6448, 0.6061, 0.5193], ["Zr", 0.5014, 0.653, 0.6247], ["Ta", 0.9569, 0.1725, 0.8043], ["O", 0.5115, 0.3033, 0.4405], ["O", 0.6197, 0.9192, 0.8382], ["O", 0.8915, 0.2155, 0.2174], ["O", 0.7219, 0.6669, 0.1372], ["Ta", 0.6228, 0.4289, 0.5163], ["O", 0.9131, 0.2495, 0.6704], ["O", 0.644, 0.6462, 0.7294], ["O", 0.6556, 0.0197, 0.4805], ["O", 0.9207, 0.3757, 0.4203], ["O", 0.0254, 0.6295, 0.3933], ["O", 0.0727, 0.0636, 0.8125], ["O", 0.1653, 0.5309, 0.927], ["Ta", 0.3804, 0.2169, 0.0122], ["O", 0.5404, 0.8118, 0.5558], ["Zr", 0.9144, 0.3956, 0.5837], ["Ta", 0.2387, 0.0327, 0.8107], ["O", 0.3214, 0.1512, 0.1573], ["Ta", 0.0293, 0.6195, 0.9477], ["Zr", 0.1211, 0.5929, 0.5407], ["O", 0.5195, 0.5967, 0.211], ["O", 0.2318, 0.7811, 0.2658], ["O", 0.2755, 0.1286, 0.6937], ["O", 0.3801, 0.4101, 0.2877], ["Zr", 0.4138, 0.4764, 0.1327], ["Ta", 0.5724, 0.7399, 0.1816], ["O", 0.0366, 0.8732, 0.4079], ["O", 0.8084, 0.7885, 0.7003], ["O", 0.1991, 0.748, 0.5062], ["Ta", 0.5851, 0.5733, 0.8815], ["O", 0.4627, 0.5, 0.5269], ["O", 0.1779, 0.6089, 0.7059], ["O", 0.237, 0.9171, 0.0646], ["O", 0.5186, 0.2511, 0.1051], ["O", 0.3777, 0.8887, 0.4041], ["Ta", 0.2118, 0.8719, 0.4027], ["O", 0.7335, 0.5171, 0.9217], ["Ta", 0.8026, 0.5378, 0.0666], ["Ta", 0.6061, 0.1669, 0.426], ["O", 0.08, 0.7433, 0.8571], ["O", 0.446, 0.2478, 0.8583], ["Ta", 0.1988, 0.0513, 0.1391], ["O", 0.0596, 0.1118, 0.0878], ["O", 0.1054, 0.7065, 0.0777], ["Ta", 0.5328, 0.9131, 0.4351], ["O", 0.0803, 0.4295, 0.6262], ["O", 0.3596, 0.2975, 0.5981], ["O", 0.3078, 0.5998, 0.1181], ["O", 0.7255, 0.1022, 0.0858], ["O", 0.5725, 0.3414, 0.6579], ["O", 0.2203, 0.0128, 0.5019], ["O", 0.237, 0.4941, 0.4658], ["Ta", 0.1243, 0.4434, 0.7908], ["O", 0.931, 0.5894, 0.5951], ["Ta", 0.5837, 0.1113, 0.1512], ["O", 0.8912, 0.7649, 0.2247], ["O", 0.2689, 0.2439, 0.4166], ["O", 0.0625, 0.2996, 0.8323], ["O", 0.3812, 0.9628, 0.8454], ["O", 0.7662, 0.4205, 0.1631], ["O", 0.9775, 0.5269, 0.8233], ["O", 0.8762, 0.6947, 0.9955], ["O", 0.5581, 0.7136, 0.9457], ["O", 0.8374, 0.0523, 0.7561], ["O", 0.4398, 0.8074, 0.1174], ["Ta", 0.3099, 0.1389, 0.531], ["Ta", 0.7807, 0.6496, 0.6089], ["Ta", 0.8192, 0.8226, 0.0848], ["O", 0.1772, 0.9976, 0.2825], ["O", 0.32, 0.3551, 0.0378], ["O", 0.5388, 0.0453, 0.2953], ["O", 0.493, 0.037, 0.0381], ["O", 0.3119, 0.7552, 0.9344], ["O", 0.8409, 0.8963, 0.9343], ["O", 0.2788, 0.401, 0.7732], ["Ta", 0.2344, 0.7423, 0.7921], ["Ta", 0.9384, 0.7564, 0.3746], ["O", 0.891, 0.9606, 0.1379], ["O", 0.6633, 0.8656, 0.0938], ["Ta", 0.432, 0.3521, 0.7375], ["O", 0.5941, 0.81, 0.3237], ["Zr", 0.7967, 0.3332, 0.3121], ["O", 0.7203, 0.2652, 0.4865], ["O", 0.2558, 0.1223, 0.9504], ["O", 0.4566, 0.0851, 0.4986], ["O", 0.5195, 0.4838, 0.9941], ["O", 0.2022, 0.8892, 0.7392]]}, "structure_after_r2scan": {"lattice_angstrom": [[11.969, -0.043, 0.058], [-0.043, 11.309, -0.074], [0.058, -0.074, 11.995]], "sites_fractional": [["Ta", 0.9014, 0.1422, 0.0906], ["Ta", 0.3539, 0.3903, 0.4409], ["O", 0.4832, 0.5029, 0.7788], ["O", 0.9542, 0.4917, 0.037], ["Zr", 0.4726, 0.8794, 0.9407], ["O", 0.3706, 0.7048, 0.7251], ["O", 0.8107, 0.7498, 0.4927], ["Ta", 0.7618, 0.9114, 0.8055], ["O", 0.7535, 0.4596, 0.6176], ["O", 0.6718, 0.4511, 0.3745], ["Ta", 0.2658, 0.7399, 0.1084], ["O", 0.6764, 0.2043, 0.2774], ["O", 0.8992, 0.207, 0.9441], ["O", 0.6419, 0.6057, 0.5313], ["Zr", 0.4995, 0.6501, 0.6357], ["Ta", 0.9626, 0.1727, 0.8023], ["O", 0.5105, 0.3006, 0.4371], ["O", 0.6108, 0.9191, 0.8353], ["O", 0.8954, 0.246, 0.2056], ["O", 0.7131, 0.6896, 0.1128], ["Ta", 0.62, 0.424, 0.5186], ["O", 0.9154, 0.2409, 0.6689], ["O", 0.6409, 0.645, 0.735], ["O", 0.6457, 0.0123, 0.4763], ["O", 0.9119, 0.3744, 0.4214], ["O", 0.0082, 0.6286, 0.3929], ["O", 0.0738, 0.0592, 0.8097], ["O", 0.1868, 0.5647, 0.8918], ["Ta", 0.3912, 0.2016, 0.0106], ["O", 0.5173, 0.8096, 0.5595], ["Zr", 0.9078, 0.389, 0.5811], ["Ta", 0.2374, 0.0284, 0.809], ["O", 0.3226, 0.1436, 0.1516], ["Ta", 0.0394, 0.623, 0.9529], ["Zr", 0.114, 0.5931, 0.5272], ["O", 0.5328, 0.5948, 0.2061], ["O", 0.235, 0.7759, 0.2598], ["O", 0.2759, 0.122, 0.6906], ["O", 0.3868, 0.4165, 0.2935], ["Zr", 0.4335, 0.4607, 0.1367], ["Ta", 0.5715, 0.7471, 0.1814], ["O", 0.0319, 0.8773, 0.4055], ["O", 0.8072, 0.7852, 0.7115], ["O", 0.1904, 0.7472, 0.4913], ["Ta", 0.5904, 0.5683, 0.8867], ["O", 0.4611, 0.4995, 0.5328], ["O", 0.1644, 0.6158, 0.6885], ["O", 0.226, 0.9081, 0.068], ["O", 0.5222, 0.2423, 0.1099], ["O", 0.3689, 0.8881, 0.3968], ["Ta", 0.2058, 0.875, 0.3916], ["O", 0.742, 0.5282, 0.9219], ["Ta", 0.8134, 0.5499, 0.0614], ["Ta", 0.6024, 0.1615, 0.4166], ["O", 0.0731, 0.7559, 0.8696], ["O", 0.4432, 0.2393, 0.8552], ["Ta", 0.1946, 0.0522, 0.1342], ["O", 0.0617, 0.1246, 0.0876], ["O", 0.1269, 0.6733, 0.0812], ["Ta", 0.519, 0.9071, 0.4372], ["O", 0.0753, 0.4232, 0.6162], ["O", 0.3586, 0.2962, 0.5938], ["O", 0.3328, 0.5906, 0.1134], ["O", 0.7357, 0.1218, 0.079], ["O", 0.5645, 0.3311, 0.6528], ["O", 0.2132, 0.0117, 0.4975], ["O", 0.2357, 0.4941, 0.4637], ["Ta", 0.1269, 0.449, 0.769], ["O", 0.9239, 0.5835, 0.5989], ["Ta", 0.5975, 0.0988, 0.1475], ["O", 0.8648, 0.7784, 0.2448], ["O", 0.2739, 0.2413, 0.4159], ["O", 0.0722, 0.3, 0.8171], ["O", 0.3832, 0.9678, 0.8385], ["O", 0.7749, 0.4542, 0.1781], ["O", 0.9928, 0.5258, 0.826], ["O", 0.9025, 0.7023, 0.0335], ["O", 0.5552, 0.7137, 0.9453], ["O", 0.8362, 0.0508, 0.7759], ["O", 0.4421, 0.8106, 0.1159], ["Ta", 0.3097, 0.1358, 0.5303], ["Ta", 0.7771, 0.6469, 0.6164], ["Ta", 0.8146, 0.8403, 0.1011], ["O", 0.1708, 0.0, 0.2764], ["O", 0.3373, 0.3483, 0.0377], ["O", 0.539, 0.0464, 0.2914], ["O", 0.4971, 0.0377, 0.031], ["O", 0.3177, 0.759, 0.9386], ["O", 0.8146, 0.8799, 0.9444], ["O", 0.2808, 0.4036, 0.7629], ["Ta", 0.2311, 0.7208, 0.8051], ["Ta", 0.926, 0.7629, 0.3844], ["O", 0.8963, 0.9779, 0.136], ["O", 0.6653, 0.9035, 0.1317], ["Ta", 0.4296, 0.3446, 0.7367], ["O", 0.5831, 0.8021, 0.3294], ["Zr", 0.7912, 0.3435, 0.3113], ["O", 0.7142, 0.2625, 0.4823], ["O", 0.2574, 0.1155, 0.9511], ["O", 0.4519, 0.0786, 0.494], ["O", 0.5377, 0.473, 0.999], ["O", 0.207, 0.876, 0.7504]]}, "run_times": ["r²SCAN and HSE06 on the channel's crystal in our DFT code (4 atoms): 11 s on 16 vCPUs (Intel Xeon).", "melt, quench and vibrations of the glass with PET-MAD, 6 runs (102 atoms): 1,715 to 2,335 s each on 4 vCPUs (AMD EPYC).", "r²SCAN relaxation of the glass in our DFT code, 6 runs (102 atoms): 155 to 706 s each on 16 vCPUs (AMD EPYC, Intel Xeon).", "levels of the glass in our DFT code, once with HSE06 and twice with dielectric-dependent PBE0, 6 runs (102 atoms): 249 to 494 s each on 16 vCPUs (AMD EPYC, Intel Xeon).", "melt and quench of the insulator on the channel with PET-MAD, 10 runs (279 atoms): 646 to 1,707 s each on 16 vCPUs (AMD EPYC, Intel Xeon).", "r²SCAN relaxation of the stack in our DFT code, 10 runs (369 atoms): 388 to 2,560 s each on 16 vCPUs (AMD EPYC, Intel Xeon)."]}